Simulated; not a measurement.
{"formula": "Na2Cu2PaSe4", "space_group": "C2/m", "property": "relaxed structure and formation energy", "method": {"name": "r²SCAN", "program": "dft", "known_error": "On compounds of Pa to Cm in our tests, with or without rVV10, it missed over 50 measured formation enthalpies by 0.07 to 0.08 eV per atom and 147 volumes by 2.2% on average. Its competing phases and elements may have used any of our builds. Put on one zero, their energies agreed within 0.13 meV per atom in nine of ten, but about one magnetic run in fifty ended in another state."}, "notes": ["A learned potential took the relaxation's first steps, and DFT finished it. No distortion of lower symmetry was looked for, except any that an order of spins or orbitals brings, so the crystal may be unstable against one.", "The values with spin–orbit coupling rest on a further run, with no atom moved and the spins started along c. All the others leave it out. With Pa to Cm we haven't tested the coupling's effect on the formation energy against measurement, and it can differ much between functionals and between programs.", "The hull is built from a list of measured and predicted phases of these elements, in the same method. Most of those were relaxed by a learned potential and then loosely by DFT, which in a few left the potential's cell as it was.", "In our tests the cohesive energies of 22 transition metals missed by 0.4 eV per atom on average, and a compound carries its elements' errors in proportion.", "In our tests the cohesive energies of Th to Cm missed by up to 1 eV per atom.", "A label such as Se1 counts that element's sites, in the structure's order.", "The formation energy is relative to bcc Na, fcc Cu, tetragonal Pa and trigonal Se.", "Our list of phases has no other structure of this formula, so none was compared.", "Few compounds of Pa have been made, so a missing competing phase is likelier than usual.", "A partly filled 5f shell has several states in r²SCAN, and a calculation can end in one that is up to 0.1 eV per atom above the lowest, with another gap and another ranking of the magnetic orders.", "The moments on protactinium are the spins alone, without the orbital moment, which opposes the spin and is usually as large or larger. The real moments on protactinium, and their order, may be quite different, or they may vanish.", "Protactinium has no stable isotope, so this crystal is radioactive.", "Its gap is called direct or indirect in the zone of the magnetic cell, which is twice as large as the crystal's primitive cell and folds its bands. r²SCAN puts the filled 5f levels of protactinium too high and the empty ones too low, so the real gap may be much wider than r²SCAN's.", "With spin–orbit coupling a gap in r²SCAN is usually too narrow, so it needn't be nearer the real one than the gap without.", "r²SCAN can choose the wrong magnetic order, or give one to a crystal that really has none."], "caution": "Some of these results are doubtful; see the notes after them.", "values": {"formation_energy_eV_per_atom": -1.114, "energy_above_hull_meV_per_atom": 32, "cohesive_energy_eV_per_atom": 4.05, "band_gap_eV": 0.6, "gap_is_direct": false, "least_direct_gap_eV": 0.62, "density_g_per_cm3": 5.82, "volume_Å3_per_atom": 22.83, "magnetic_order": "antiferromagnetic", "kind_of_order_is_decided_in_this_method": true, "net_moment_μB_per_formula_unit": 0.0, "formation_energy_with_spin_orbit_eV_per_atom": -1.111, "band_gap_with_spin_orbit_eV": 0.45, "dimensions_of_bonding": 3, "is_polar": false, "nearest_neighbours_Å": {"Cu–Se": 2.46, "Pa–Se": 2.86, "Na–Se": 3.0}, "neighbours": {"Na": "7 Se at 3.00 to 3.33 Å and 1 Cu at 3.29 Å", "Cu": "4 Se (1 at 2.46, 2 at 2.50 and 1 at 2.52 Å), 2 Cu at 2.73 Å, 1 Na at 3.29 Å and 2 Pa at 3.40 Å [CuSe₄ tetrahedron, angles 101 to 114°]", "Pa": "6 Se (2 at 2.86 and 4 at 2.87 Å) and 4 Cu at 3.40 Å [PaSe₆ octahedron]", "Se1": "3 Cu (2 at 2.50 and 1 at 2.52 Å), 1 Pa at 2.86 Å and 3 Na (2 at 3.00 and 1 at 3.33 Å)", "Se2": "1 Cu at 2.46 Å, 2 Pa at 2.87 Å and 4 Na (2 at 3.25 and 2 at 3.28 Å)"}, "shortest_distances_of_other_pairs_Å": {"Na–Na": 3.69, "Na–Pa": 3.96}, "lowest_mixture_of_other_formulas": [{"formula": "Na3PaSe4", "space_group": "P2/c", "share_of_atoms": 0.593, "formation_energy_eV_per_atom": -1.55, "structure_is_by_analogy": true}, {"formula": "CuPaSe3", "space_group": "Cmcm", "share_of_atoms": 0.185, "formation_energy_eV_per_atom": -1.132, "structure_is_from": "Alexandria"}, {"formula": "Cu", "share_of_atoms": 0.13}, {"formula": "Cu3Se2", "space_group": "P-42_1m", "share_of_atoms": 0.093, "formation_energy_eV_per_atom": -0.191, "structure_is_from": "the Materials Project"}], "energy_above_that_mixture_meV_per_atom": 32}, "structure": {"cell": {"a": 14.62, "b": 4.04, "c": 7.561, "beta": 113.09}, "sites": [["Na", "4i", 0.136, 0, 0.5683], ["Cu", "4i", 0.3133, 0, 0.003], ["Pa", "2a", 0, 0, 0], ["Se", "4i", 0.2114, 0, 0.2061], ["Se", "4i", 0.4831, 0, 0.2544]], "relaxed_in": "r²SCAN", "before_relaxation": {"source": "a calculated one from the Alexandria database", "space_group": "C2/m", "cell": {"a": 14.627, "b": 3.982, "c": 7.639, "beta": 112.64}, "sites": [["Na", "4i", 0.1321, 0, 0.5707], ["Cu", "4i", 0.3157, 0, 0.0057], ["Pa", "2a", 0, 0, 0], ["Se", "4i", 0.2097, 0, 0.2063], ["Se", "4i", 0.4834, 0, 0.2565]]}}, "notes_on_the_results": {"notes": ["Through its 7 Se, Na shares faces with 3 Na and 1 Pa, edges with 4 Na, 3 Cu and 1 Pa, and corners with 7 Cu and 6 Pa. Through its 4 Se, Cu shares edges with 3 Na, 2 Cu and 2 Pa, and corners with 7 Na, 2 Cu (Cu–Se–Cu 108°) and 1 Pa. Through its 6 Se, Pa shares faces with 2 Na, edges with 2 Na, 4 Cu and 2 Pa, and corners with 12 Na and 2 Cu.", "Against the structure on which the magnetic orders were first compared, the lowest one's relaxation strains the crystal by up to 2.5% and shifts atoms by up to 0.09 Å.", "Spin–orbit coupling changes the gap by at most a third, and on average narrows the direct gaps by under a third of the least one, so the bands are taken not to be inverted by it. Its band edges weren't searched for again with spin–orbit coupling, so its gap with that may be too wide."]}, "run_times": {"relaxation_and_ground_state": ["The learned potential PET-MAD, first guess at the structure, which DFT may not use (9 atoms): 9 s on 4 vCPUs (AMD EPYC).", "r²SCAN single point, 2 runs (9 atoms): 11 s (200 k-points, light settings) and 16 s (60 k-points, spin-polarised) on 4 vCPUs (Intel Xeon).", "r²SCAN single point, 19 runs (spin-polarised): from 5 s (9 atoms, 200 k-points, light settings) to 2.4 min (18 atoms, 320 k-points) on 16 vCPUs, summing to 8.9 min.", "r²SCAN relaxation, 2 runs (spin-polarised): 26 s (9 atoms, 200 k-points, 7 steps) and 37 s (18 atoms, 48 k-points, 6 steps) on 16 vCPUs (Intel Xeon).", "r²SCAN single point with band energies, 3 runs (18 atoms, spin-polarised): from 27 s (36 k-points, bands at 13 k-points) to 2.4 min (320 k-points, bands at 202 k-points) on 16 vCPUs, summing to 3.9 min.", "r²SCAN+SOC single point with band energies (18 atoms, 36 k-points, bands at 13 k-points): 91 s on 16 vCPUs (Intel Xeon).", "Together these used 4.1 vCPU-hours."]}}